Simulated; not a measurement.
{"formula": "Ba3Al2Si3", "space_group": "Cmcm", "property": "electric field gradients and quadrupole couplings", "method": {"name": "r²SCAN", "program": "dft", "known_error": "In our tests on 74 crystals, 83 quadrupole couplings of various elements lay typically 10% from the measured ones, and within 25% four times in five, though small ones can be far off."}, "notes": ["The gradients are for atoms at rest. Vzz is the tensor's principal value of largest size. A coupling is the size of eQVzz/h, for the isotope's tabulated quadrupole moment Q (Stone, IAEA, INDC(NDS)-0833, 2021). A site's number counts its element's sites in the structure's order."], "caution": "Some of these results are doubtful; see the notes after them.", "values": {"sites": {"Ba1": {"Vzz_1e21_V_per_m2": -10.6, "asymmetry": 0.36, "isotope": "137Ba", "quadrupole_coupling_size_MHz": 60.3, "highest_NQR_line_MHz": 30.8}, "Ba2": {"Vzz_1e21_V_per_m2": 6.69, "asymmetry": 0.87, "isotope": "137Ba", "quadrupole_coupling_size_MHz": 38.2, "highest_NQR_line_MHz": 21.4}, "Al": {"Vzz_1e21_V_per_m2": 0.86, "asymmetry": 0.42, "Vzz_axis": "at 77° to its shortest bond (to Si)", "isotope": "27Al", "quadrupole_coupling_size_MHz": 3.04, "highest_NQR_line_MHz": 0.883}, "Si1": {"Vzz_1e21_V_per_m2": -3.55, "asymmetry": 0.09}, "Si2": {"Vzz_1e21_V_per_m2": 1.95, "asymmetry": 0.94}}}, "structure": {"cell": {"a": 4.589, "b": 12.981, "c": 15.193}, "sites": [["Ba", "4c", 0, 0.1423, 0.25], ["Ba", "8f", 0, 0.4276, 0.1034], ["Al", "8f", 0, 0.2666, 0.5959], ["Si", "4c", 0, 0.8279, 0.25], ["Si", "8f", 0, 0.1592, 0.0442]], "relaxed_in": "r²SCAN", "starting_structure": "a calculated one from the Alexandria database"}, "ground_state": {"method": "r²SCAN", "program": "dft", "energy_above_hull_meV_per_atom": 54, "magnetic_order": "none"}, "notes_on_the_results": {"notes": ["By Löwdin's projections, Al's p orbital along the axis of Vzz holds 0.68 electrons, and the two across it 0.68 each on average. These counts move charge from anions to cations, so they compare only between sites with like neighbours, and to about 0.03 electron. In our tests an imbalance of under 0.2 electron followed the gradient poorly.", "At Ba1, Ba2, Si1 and Si2, a coarser mesh of k-points may change the gradient by up to a quarter, or by 0.04 × 10²¹ V/m² where it is small.", "Where the asymmetry is near 1, Vzz's sign and axis say little."]}, "run_times": {"this_property": ["r²SCAN single point with electric field gradients, 2 runs (16 atoms): 10 s (192 k-points) and 16 s (450 k-points) on 16 vCPUs (AMD EPYC).", "r²SCAN single point (16 atoms, 192 k-points): 14 s on 16 vCPUs (AMD EPYC).", "Together these used 11 vCPU-minutes."]}}